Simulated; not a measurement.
{"formula": "Y3Ag3Bi4", "space_group": "I-43d", "property": "spin–orbit splittings at the band edges", "method": {"name": "r²SCAN with spin–orbit coupling", "program": "dft", "known_error": "In our tests on 11 semiconductors with no atom heavier than tellurium, r²SCAN's split-off energies were typically 5% under the measured ones (in Carrier and Wei, arXiv:cond-mat/0403409), while its gaps are usually too narrow, and its spin splittings have had only one test against measurement (Sakano et al., arXiv:1205.3005)."}, "notes": ["The bands, and so the gap, were made self-consistent with spin–orbit coupling, with no atom moved.", "Coordinates of k are in the reciprocal axes of the conventional cell.", "The remaining notes are on the crystal's structure and ground state.", "With spin–orbit coupling a gap in r²SCAN+rVV10 is usually too narrow, so it needn't be nearer the real one than the gap without."], "caution": "The crystal's structure or ground state is in some doubt; see the notes after the results.", "structure": {"cell": {"a": 10.082}, "sites": [["Y", "12a", 0.375, 0, 0.25], ["Ag", "12b", 0.875, 0, 0.25], ["Bi", "16c", 0.0877, 0.0877, 0.0877]], "relaxed_in": "r²SCAN+rVV10", "starting_structure": "a calculated one from the Alexandria database"}, "values": {"r²SCAN_gap_without_the_coupling_eV": 0.71, "r²SCAN_gap_with_the_coupling_eV": 0.49, "valence_top_at": "near k = (0.31, 0.02, 0)", "conduction_bottom_at": "near k = (0.02, 0.02, 0.02)", "valence_spin_splitting_meV": 2, "conduction_spin_splitting_meV": 12}, "ground_state": {"method": "r²SCAN+rVV10", "program": "dft", "energy_above_hull_meV_per_atom": 123, "magnetic_order": "none"}, "notes_on_the_results": {"notes": ["Without the coupling, neither edge is a threefold level that lies clear of the other bands, so no split-off energy is given.", "Spins at the valence edge: the band's two branches lie 1.7 meV apart. The edge lies 0.195 Å⁻¹ from Γ, where time reversal makes them meet, and 161 meV higher than the band there. That is more than the splitting, so the edge has been moved by something else, and no linear coefficient describes it.", "Spins at the conduction edge: the band's two branches lie 12 meV apart. The edge lies 0.022 Å⁻¹ from Γ, where time reversal makes them meet, and 6.5 meV lower than the band there. At Γ the level is fourfold, or nearly, so no one linear coefficient describes it. In the directions that were tried, a step of 0.004 Å⁻¹ parts the two levels nearest the gap as an α of up to 0.19 eV Å would, which doesn't count.", "The remaining notes are on the crystal's structure and ground state.", "The ground state's band edges weren't searched for again with spin–orbit coupling, so its gap with that may be too wide.", "At its size, the gap in r²SCAN+rVV10 is typically 20 to 40% too narrow, by our tests, and can be under half the real one."]}, "run_times": {"this_property": ["r²SCAN single point, 2 runs (20 atoms): 13 s (3×3×3 k-mesh) and 21 s (5×5×5 k-mesh) on 4 vCPUs (AMD EPYC).", "r²SCAN single point with band energies, 2 runs (20 atoms, 4×4×4 k-mesh): 16 s (bands at 18 k-points) and 17 s (bands at 20 k-points) on 16 vCPUs (AMD EPYC).", "r²SCAN+SOC single point with band energies (20 atoms, 3×3×3 k-mesh, with a search for the band edges over many further k-points): 2.6 min on 16 vCPUs (AMD EPYC).", "Together these used 53 vCPU-minutes."]}}